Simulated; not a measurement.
{"material": "amorphous Sb₁₈Ge₁₄Te₅₁Se₁₇", "nominal_atomic_percent": {"Ge": 14.0, "Sb": 18.0, "Se": 17.0, "Te": 51.0}, "how_its_cells_were_made": "A learned potential (a NEP) cooled 6 melts of about 100 atoms (starting temperature 1200 K) at 0.7 K/ps, under 0.3 GPa, and another, PET-MAD, annealed them. VASP, in r²SCAN+rVV10 without spin, then relaxed each glass's atoms and volume at 0 K. The melts were cooled under a load, which was chosen to bring six trial glasses near their measured densities. So fast a quench leaves more disorder than a real glass has, and the composition may really crystallise or unmix.", "cell": "Number 1 of 6. One cell's values scatter about the glass's.", "atoms_in_the_cell": {"Ge": 14, "Sb": 18, "Se": 17, "Te": 51}, "structure": {"method": "A learned potential's quench, last relaxed in r²SCAN+rVV10 by our DFT code.", "cubic_cell_side_angstrom": 15.086, "positions_angstrom": {"Ge": [[14.91, 11.11, 12.41], [8.26, 14.96, 8.99], [4.83, 2.15, 10.81], [0.7, 8.28, 5.07], [1.7, 13.25, 13.96], [13.77, 9.44, 1.76], [0.61, 12.57, 2.09], [8.08, 2.38, 9.28], [11.76, 3.27, 7.62], [15.06, 0.3, 4.83], [13.31, 14.93, 7.72], [2.6, 4.66, 12.53], [9.06, 8.19, 8.41], [2.76, 10.19, 10.28]], "Sb": [[15.06, 4.05, 6.13], [10.67, 0.85, 12.12], [12.24, 8.27, 6.62], [10.21, 5.61, 10.92], [5.31, 13.36, 11.96], [2.95, 0.37, 2.85], [0.27, 2.36, 11.4], [7.37, 7.45, 4.44], [11.09, 3.76, 0.17], [5.91, 13.7, 6.12], [6.56, 0.25, 1.96], [14.21, 5.31, 13.62], [3.98, 5.5, 1.74], [10.68, 14.0, 0.57], [10.55, 11.88, 8.42], [3.56, 5.82, 6.53], [13.71, 11.83, 5.35], [5.52, 8.6, 11.56]], "Se": [[3.84, 10.47, 12.4], [12.04, 1.34, 9.07], [13.21, 5.01, 0.91], [0.7, 9.77, 3.25], [1.43, 2.92, 13.7], [6.05, 14.15, 8.73], [3.86, 14.16, 14.01], [12.73, 3.55, 12.47], [4.87, 4.13, 12.16], [0.9, 13.15, 11.71], [9.54, 7.21, 6.28], [6.35, 0.78, 12.02], [14.82, 9.14, 7.03], [5.83, 2.93, 8.76], [8.0, 6.68, 9.94], [1.24, 13.42, 4.43], [4.19, 8.53, 9.31]], "Te": [[4.37, 1.01, 5.62], [13.43, 12.57, 8.73], [1.06, 4.89, 10.44], [1.4, 6.45, 1.05], [9.05, 0.88, 14.42], [4.39, 2.04, 1.08], [3.96, 11.68, 6.58], [6.57, 12.59, 14.4], [12.78, 7.72, 12.89], [2.67, 0.9, 10.34], [12.13, 8.01, 3.45], [9.19, 13.78, 3.13], [9.79, 5.07, 2.37], [0.64, 14.9, 0.66], [4.92, 8.09, 2.57], [9.69, 8.53, 2.12], [9.86, 1.39, 3.62], [9.23, 11.73, 14.41], [4.94, 13.23, 2.84], [12.34, 11.52, 12.78], [9.24, 3.82, 7.46], [3.55, 4.26, 4.21], [2.74, 6.99, 13.75], [6.88, 5.68, 14.42], [10.22, 6.81, 13.49], [6.28, 6.3, 6.81], [8.12, 10.9, 2.31], [6.81, 8.22, 0.38], [12.62, 2.99, 5.18], [12.05, 1.55, 1.87], [7.29, 4.15, 1.64], [7.57, 10.5, 11.0], [1.01, 10.82, 14.75], [12.78, 14.24, 13.27], [11.02, 10.77, 5.72], [6.77, 1.8, 4.41], [2.61, 12.41, 8.87], [3.26, 8.36, 5.48], [8.58, 3.38, 11.68], [14.85, 6.1, 4.09], [0.61, 0.87, 7.32], [12.54, 14.52, 5.18], [13.39, 5.18, 8.33], [7.01, 10.23, 4.9], [0.32, 9.24, 10.68], [9.54, 14.13, 6.88], [7.57, 10.37, 8.24], [0.55, 2.3, 3.35], [11.4, 8.85, 9.41], [9.32, 13.67, 10.99], [13.03, 12.07, 2.46]]}}, "density": {"method": "The volume that VASP's r²SCAN+rVV10 gave after the learned potential's quench.", "known_error": "It was about 4% under the measured density in 32 chalcogenide glasses and films.", "g_per_cm3": 5.35}, "thermal_conductivity": {"method": "Calculated by the harmonic theory of Allen and Feldman, in r²SCAN+rVV10 without spin, by our plane-wave PAW DFT code. That relaxed the cell's atoms again at its volume, to 0.003 eV/Å, and found its force constants by perturbation theory, at 300 eV and Γ. They were interpolated to 4×4×4 wavevectors. The long-ranged forces of the Born charges are left out in this cell, and the levels there are smeared by 0.05 eV. A mode's diffusivity sums its couplings to the others by the heat flux, and we gave that sum's delta function a Gaussian's standard deviation of 0.29 meV, which is four spacings of the lower half of the modes. The modes have Bose–Einstein statistics, and the structure is frozen at every temperature. Anharmonicity, the long free paths of sound waves, any electrons' heat and a film's interfaces are left out.", "known_error": "It usually reads low, and it failed its check on changes. For about 35 chalcogenide glasses and films at room temperature, it gave a median of about 0.75 of the measured value, and 0.6 to 1.15 for eight in ten. Most bulk selenides read about 0.7, as did Ge₂Sb₂Te₅, the best-measured film, while one laboratory's films and two Te-rich glasses mostly read high. It followed the changes among bulk Ge–Ga–Se glasses, but among like tellurides it did worse than assuming none. Other temperatures are unchecked, and many such glasses soften or crystallise below 600 K.", "at_300_k_w_per_m_k": 0.126, "along_x_y_and_z_at_300_k_w_per_m_k": [0.15, 0.117, 0.111], "by_temperature_w_per_m_k": {"100 K": 0.119, "150 K": 0.123, "200 K": 0.125, "250 K": 0.126, "300 K": 0.126, "400 K": 0.126, "500 K": 0.127, "600 K": 0.127}, "notes_on_the_results": {"cautions": ["Its response to a field was very uneven, or off by over 10% by the program's estimate, so it was run again without the field."]}}, "run_times": ["r²SCAN+rVV10 relaxation, perturbation theory with a field and Allen–Feldman sums in our DFT code (100 atoms): 3,185 s on 16 vCPUs (AMD EPYC).", "r²SCAN+rVV10 relaxation, perturbation theory and Allen–Feldman sums in our DFT code (100 atoms): 3,149 s on 16 vCPUs (AMD EPYC)."]}